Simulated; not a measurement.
{"formula": "TmTe", "space_group": "Fm-3m", "property": "the optical frequencies, with the atoms that move in each", "method": {"name": "lattice dynamics at Γ, starting from the crystal as relaxed in LDA+U (U = 5 eV on Tm)", "program": "our DFT code", "run_in": "LDA+U", "as_run": ["Our DFT code calculated the vibrations at Γ by perturbation theory in LDA+U, for the relaxed crystal, in its magnetic order."], "in_general": "The harmonic frequencies at the zone centre of the primitive cell are calculated in the ground state's own method and magnetic order, for a metal or an insulator. They leave out the longitudinal shift, anharmonicity and the rest of the zone, so they can't show that a crystal is stable. Against 15 or more crystals' measurements, r²SCAN's and HSE06's highest frequency was typically 2 or 3% off, more if soft. Our DFT code gives the force constants, or VASP the forces on displaced atoms, from which our own scripts take them. The scripts impose the crystal's symmetry and the acoustic sum rule, and find the modes.", "caveats": ["Its ground states have the 4f electrons of Tm in the valence, without multiplets, so a moment is a spin moment alone. The real Tm²⁺ ion also has a larger orbital moment."]}, "notes": ["Our DFT code calculated the vibrations at Γ by perturbation theory in LDA+U, for the relaxed crystal, in its magnetic order."], "structure": {"cell": {"a": 6.184}, "sites": [["Tm", "4a", 0, 0, 0], ["Te", "4b", 0.5, 0.5, 0.5]], "relaxed_in": "LDA+U (U = 5 eV on Tm)", "starting_structure": "a measured one from the Crystallography Open Database"}, "values": {"lowest_optical_vibration_at_Γ_in_cm⁻¹": 117, "highest_vibration_at_Γ_without_the_longitudinal_shift_in_cm⁻¹": 117}, "notes_on_the_results": {"notes": ["Optical vibrations at Γ in cm⁻¹: 117 (×3). Its kinetic energy is 57% Te and 43% Tm.", "Each element's frequency in cm⁻¹, if one of its atoms moved in every primitive cell, all in step, with the other atoms held, as a root mean square over sites and directions: Tm 77 and Te 88. The root mean square of all the frequencies at Γ, with the three acoustic ones as zero, is 83 cm⁻¹."]}, "run_times": {"this_calculation": ["Our DFT code, LDA+U DFPT Γ-point phonons with their ground state (2 atoms, 15×15×15 k-mesh, spin-polarised): 55 s on 16 vCPUs (Intel Xeon)."]}}